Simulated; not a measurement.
{"formula": "TiS2", "space_group": "R-3m", "property": "point defect", "of": {"defect": "interstitial Li"}, "method": {"name": "HSE06 supercell at one k-point, with the atoms held where r²SCAN+rVV10 left them after a search in PBEsol, and corrected for its size", "program": "VASP 6.6.1, with our DFT code for the band gap and the permittivities, and pydefect 0.10.1 for the correction", "known_error": "This sort of defect wasn't checked systematically, but donors' levels deeper than 0.1 eV were 0.3 eV from measured ones on average, and anion vacancies' 0.5 eV."}, "notes": ["Charges from +1 to −1 were calculated, in a supercell of 48 atoms whose images lie 10.1 Å apart. There, at one mean-value k-point, away from Γ, VASP relaxed four defect structures with PBEsol, and then, with r²SCAN+rVV10, the best at each charge that the defect held. A relaxation stops, often at its first step in the second functional, once it is predicted to gain under 4 meV more in the first or 8 meV in the second, and that gain is counted. One that runs out of steps may have up to 50 meV left. The size correction (after Kumagai and Oba) uses a static permittivity of 6 to 130 by axis.", "Only the nearest neighbours are listed, so longer bonds may be left out.", "A shallow level's depth isn't the hybrid's own, since the model takes its mass and permittivity from the study in r²SCAN."], "caution": "Some of these results are doubtful; see the notes after them.", "values": {"host_band_gap_eV": 0.66, "stable_charges": [1, 0], "transition_levels": [{"charges": "+1/0", "above_valence_band_eV": 0.66, "below_conduction_band_eV": 0.0, "kind": "shallow donor"}]}, "structure": {"cell": {"a": 3.41, "c": 18.91}, "sites": [["Ti", "3a", 0, 0, 0], ["S", "6c", 0, 0, 0.4076]], "relaxed_in": "r²SCAN+rVV10", "starting_structure": "a calculated one from the Materials Project"}, "ground_state": {"method": "r²SCAN+rVV10", "program": "our DFT code", "energy_above_hull_meV_per_atom": 27, "magnetic_order": "none"}, "notes_on_the_results": {"notes": ["VASP then ran HSE06 on two of the defect's structures and on the perfect cell, with the atoms held. Those are the states that were stable in r²SCAN or might become so, and the hybrid hasn't tested any other charge. The valence-band top is the perfect cell's highest level, moved by r²SCAN's step from its k-point to the true top, and the gap of 0.7 eV is HSE06's by our DFT code.", "As the Fermi level rises through the gap, the defect's charge goes from +1 to 0. (+1/0) is shallow: no deeper state of its electron was found, and a hydrogen-like model with a calculated band mass of 0.65 free-electron masses binds it by under 0.01 eV. No negative state was found to be stable in the gap.", "Counting from the valence-band top, the study from r²SCAN+rVV10's energies, in the same gap, has (+1/0) shallow, under 0.01 eV from the conduction-band bottom by a hydrogen-like model.", "At a charge of +1, it has 6 S at 2.62 to 2.66 Å.", "In HSE06 some of the charge is in a band at a charge of 0, so that state is left out.", "These further numbers aren't settled. A state at a charge of 0 isn't counted, since some of the charge is in a band. If it is counted, then by HSE06's own states, at +1 and 0, (+1/0) lies 0.07 eV inside the conduction band. The energy of so spread an electron depends on the cell. At its one k-point, the perfect crystal's lowest empty level lies 0.21 eV above the conduction-band bottom, and the electron gains up to 0.13 eV by exchange with itself.", "The remaining notes are on the crystal's structure and ground state.", "The crystal's relaxation moved far from the starting structure.", "The crystal lies 27 meV per atom above another structure of this formula, one from the Materials Project in space group P-3m1.", "In r²SCAN+rVV10, a gap as narrow as this crystal's is often half the real one, or less."]}, "run_times": {"this_property": ["Our DFT code, r²SCAN single point, 2 runs (3 atoms): 5 s (196 k-points) and 6 s (722 k-points) on 4 vCPUs (AMD EPYC).", "Our DFT code, r²SCAN single point with band energies, 3 runs (3 atoms, 432 k-points): from 5 s (bands at 8 k-points) to 7 s (bands at 214 k-points) on 4 vCPUs (AMD EPYC), summing to 17 s.", "Our DFT code, HSE06 single point with band energies (3 atoms, 256 k-points, bands at 1 k-point): 15 s on 16 vCPUs (AMD EPYC).", "Our DFT code, HSE06 single point (3 atoms, 256 k-points): 9 s on 16 vCPUs (AMD EPYC).", "Our DFT code, r²SCAN DFPT Γ-point phonons, permittivity and Born charges with their ground state (3 atoms, 722 k-points, 3,136-point k-mesh for the density and further k-points of its own for the field's response): 26 s on 16 vCPUs (AMD EPYC).", "pydefect, finite-size charge corrections, 5 runs: 3 to 4 s each on 4 vCPUs (AMD EPYC), summing to 18 s.", "Its runs, timed or not, include those on the perfect crystal, and the semilocal search for the defect's structures."]}}